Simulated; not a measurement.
{"material": "amorphous SiO₂/largely crystalline HfO₂ with an oxide layer of 75% B and 25% In", "family": "dipole layers between amorphous silica and largely crystalline hafnia", "design": {"dopant": "B", "codopant": "In", "share": 25}, "added_cations_1e14_per_cm2": {"B": 5.44, "In": 1.81}, "method": "Learned potentials made this structure. NEP89 quenched the two films, and PET-MAD relaxed them, and then, with every mass set to 25 u, melted the middle of the stack at 5000 K, held it at 3200 K for 4.5 ps, cooled it to 1400 K in 9 ps and then to 100 K, and relaxed it. r²SCAN at 500 eV (PAW, Γ point, dipole correction) then relaxed it for up to 12 steps, towards 0.12 eV/Å. Atoms tagged 0 stayed where the potentials put them, and those tagged 2 moved as one body. The undoped stacks' and crystalline oxides' values were calculated beforehand in the DFT code, with the same PAW files. A threshold shift is the vacuum step of a blank, which is the same stack with a layer of HfO₂, less this stack's.", "check_against_measurements": "This method missed its check: for six elements, differences between mean shifts were 0.32 V off, where 0.25 was allowed and predicting no change gives 0.44. That supports a large change's direction, and not its size. The other quantities are unchecked. No measured shift was compared for B. No measured shift was compared for In.", "limits": "There is no silicon channel, gate metal or fixed charge, and the layer was put at the interface by hand. The potentials have no explicit long-range electrostatics. PET-MAD's energies favour large dipoles more than r²SCAN's do, so it probably exaggerates differences between layers. The slab's free faces can set its gap. The melt's height is fixed by an assumed volume for each oxide, which the added thickness mostly repeats.", "note": "This is one small glass. Its step scatters from glass to glass by 0.6 to 1.2 V, depending on the layer, so only the mean of many is a prediction. A state's shares are as the DFT code divides it among the atoms, and another division would give other shares.", "zero_of_the_shifts": "The blank only adds HfO₂ to HfO₂, which should shift nothing, yet its vacuum step lies 0.26 ± 0.05 V from that of the stack with no layer, for an unknown cause. So the zero of these shifts is unsure by about that much, and those from the blank were mostly more negative than the measured ones. This layer's mean shift is negative from the blank and positive from the stack with no layer, so the calculation doesn't show which way it moves a threshold.", "threshold_shift_of_all_cells_V": {"mean": -0.153, "standard_error": 0.076, "cells": 126, "mean_from_the_stack_with_no_layer": 0.111}, "r2SCAN": {"vacuum_step_hafnia_less_silica_eV": -2.47, "slab_gap_eV": 3.605, "highest_filled_state_shares": {"Si": 0.04, "O": 0.96, "Hf": 0.0, "B": 0.0, "In": 0.0}, "lowest_empty_state_shares": {"Si": 0.0, "O": 0.46, "Hf": 0.35, "B": 0.02, "In": 0.17}, "threshold_shift_V": 0.329, "largest_force_left_eV_per_angstrom": 0.091, "dopants": {"B": {"effective_coordination_number": 3.03, "oxygen_bond_angstrom": 1.39, "share_of_its_oxygens_on_Si": 0.13, "share_of_its_oxygens_on_Hf": 0.53}, "In": {"effective_coordination_number": 4.16, "oxygen_bond_angstrom": 2.088, "share_of_its_oxygens_on_Si": 0.22, "share_of_its_oxygens_on_Hf": 0.56}}, "Si_O_Si_bridges": 46, "oxygens_on_one_Si": 4, "O_O_bonds": 0}, "structure_from_the_learned_potentials": {"cell_angstrom": [10.5, 10.5, 29.0], "elements": "Si Si O O O Si O Si Si O O Si O O Si O O O O O O Si O O Si Si Si Si O O O Si O O O O Si O Si O O O O O Si O O O Si O O Si O Si O O Si O O O Si O Si O O O O O Si O Si O Hf O Hf O O O O O O O O O Hf Hf Hf Hf O O O O O O O Hf Hf Hf O O O O O Hf Hf O O O O Hf O Hf O O O Hf O Hf Hf O Hf O O Hf O O O O Hf Hf Hf O Hf O O O O O Hf O Hf O O O O O O B O In B O O O B O In B B O O O B O", "tags": "11010011101110000100101101000010011000100000001101111100010111110011101111111111112121212122211211222122222122221212212212121221212111212111122211111111111111111111", "positions_angstrom": [[9.273, 4.866, 12.314], [5.61, 7.402, 9.637], [6.332, 1.3, 5.325], [2.274, 5.214, 10.011], [5.314, 8.679, 8.532], [4.929, 1.329, 6.178], [3.531, 1.255, 12.292], [7.218, 3.944, 10.477], [1.614, 8.762, 11.189], [9.841, 3.925, 7.052], [5.688, 4.177, 10.173], [8.369, 1.259, 11.241], [10.404, 4.668, 11.12], [1.359, 10.039, 5.571], [8.41, 9.022, 7.519], [3.289, 8.158, 5.752], [5.456, 6.79, 6.548], [7.453, 9.583, 15.908], [3.045, 9.826, 7.764], [9.927, 9.384, 7.09], [4.458, 6.393, 10.208], [8.284, 3.799, 7.513], [1.331, 2.192, 11.345], [9.499, 1.29, 10.039], [10.483, 0.13, 6.216], [9.851, 7.804, 12.805], [7.74, 1.018, 6.099], [6.879, 6.454, 7.242], [4.402, 2.863, 6.258], [0.426, 1.409, 7.087], [0.876, 10.148, 10.877], [3.821, 6.833, 6.531], [3.861, 0.31, 5.488], [3.546, 3.682, 11.254], [2.192, 3.128, 13.62], [8.003, 7.577, 6.914], [0.567, 2.962, 7.478], [3.082, 6.84, 8.009], [0.204, 1.074, 11.143], [7.867, 2.301, 7.086], [8.279, 9.181, 9.111], [9.19, 0.723, 5.345], [6.716, 6.516, 8.862], [3.444, 5.372, 5.904], [4.472, 10.071, 8.538], [1.948, 3.514, 6.904], [7.861, 5.003, 11.521], [4.351, 0.114, 10.049], [2.856, 9.693, 6.134], [0.443, 5.125, 15.489], [7.396, 2.512, 11.226], [1.897, 6.55, 9.046], [6.449, 8.102, 10.82], [4.136, 4.703, 10.036], [8.104, 3.951, 9.105], [0.556, 2.949, 9.096], [3.469, 4.04, 6.854], [1.609, 7.905, 9.823], [7.447, 10.14, 6.881], [0.896, 7.903, 12.338], [2.683, 2.64, 12.168], [3.086, 9.106, 11.694], [0.712, 4.476, 9.771], [9.497, 6.275, 13.073], [3.98, 4.497, 8.359], [5.157, 0.792, 7.712], [0.495, 5.742, 8.68], [7.439, 10.47, 11.162], [4.069, 10.396, 11.63], [7.414, 4.981, 6.818], [7.792, 8.99, 10.658], [8.949, 8.396, 11.61], [7.712, 4.578, 19.526], [5.98, 5.624, 19.727], [7.69, 9.862, 19.665], [0.69, 3.208, 18.086], [9.415, 8.495, 20.091], [7.765, 8.486, 18.255], [9.521, 5.696, 19.694], [0.708, 8.436, 18.354], [7.754, 5.993, 17.99], [9.36, 0.514, 19.695], [2.415, 9.569, 23.667], [7.831, 0.615, 17.711], [2.413, 2.885, 22.141], [2.378, 1.917, 18.365], [5.913, 8.134, 22.147], [9.419, 7.272, 18.392], [4.163, 6.73, 21.661], [5.986, 0.459, 19.617], [9.415, 9.565, 23.672], [7.663, 9.252, 21.854], [2.413, 1.509, 23.614], [9.428, 3.187, 19.955], [5.793, 8.449, 19.924], [4.165, 0.219, 23.238], [2.448, 7.262, 18.461], [9.446, 1.982, 18.186], [2.414, 6.759, 23.616], [0.664, 9.252, 21.851], [0.666, 6.731, 21.66], [9.375, 3.685, 13.369], [0.663, 4.002, 21.848], [5.914, 2.886, 22.141], [7.665, 0.218, 23.24], [2.411, 4.317, 23.668], [7.662, 6.732, 21.66], [5.914, 3.185, 20.004], [4.162, 1.481, 21.657], [7.664, 5.469, 23.24], [0.666, 1.48, 21.656], [9.414, 2.884, 22.141], [2.415, 3.189, 20.017], [5.915, 4.313, 23.67], [10.162, 7.389, 16.217], [4.163, 5.469, 23.242], [7.665, 1.48, 21.657], [5.849, 2.02, 18.302], [0.664, 5.468, 23.239], [9.414, 6.756, 23.614], [0.601, 9.883, 19.704], [4.164, 4.003, 21.853], [2.358, 5.675, 19.74], [9.414, 8.134, 22.145], [2.547, 8.434, 20.086], [4.167, 9.255, 21.85], [9.414, 1.504, 23.61], [4.101, 0.822, 18.117], [2.415, 8.135, 22.144], [6.059, 7.154, 18.244], [0.665, 0.219, 23.237], [2.139, 0.998, 16.322], [4.194, 4.655, 19.57], [3.793, 8.808, 17.887], [5.913, 9.563, 23.675], [0.748, 5.991, 17.728], [9.414, 4.315, 23.668], [2.348, 0.437, 19.793], [4.148, 9.868, 19.632], [4.162, 3.284, 18.062], [0.684, 4.518, 19.599], [5.915, 1.503, 23.608], [7.664, 4.003, 21.851], [5.911, 6.754, 23.616], [5.919, 0.872, 16.417], [10.295, 1.683, 16.058], [5.323, 9.915, 12.51], [0.725, 0.586, 16.423], [9.583, 1.072, 12.379], [0.398, 3.197, 14.604], [7.086, 0.168, 16.602], [4.131, 9.419, 14.501], [6.046, 7.695, 16.315], [4.182, 6.192, 18.1], [10.299, 8.654, 15.439], [7.656, 3.157, 18.036], [3.887, 10.31, 16.225], [6.603, 8.553, 15.448], [0.327, 6.076, 16.35], [9.768, 8.638, 14.199], [0.414, 9.734, 15.974], [0.585, 0.628, 17.99], [5.246, 9.299, 13.712], [6.343, 8.574, 14.113]]}, "structure_after_r2SCAN": {"cell_angstrom": [10.5, 10.5, 29.0], "elements": "Si Si O O O Si O Si Si O O Si O O Si O O O O O O Si O O Si Si Si Si O O O Si O O O O Si O Si O O O O O Si O O O Si O O Si O Si O O Si O O O Si O Si O O O O O Si O Si O Hf O Hf O O O O O O O O O Hf Hf Hf Hf O O O O O O O Hf Hf Hf O O O O O Hf Hf O O O O Hf O Hf O O O Hf O Hf Hf O Hf O O Hf O O O O Hf Hf Hf O Hf O O O O O Hf O Hf O O O O O O B O In B O O O B O In B B O O O B O", "tags": "11010011101110000100101101000010011000100000001101111100010111110011101111111111112121212122211211222122222122221212212212121221212111212111122211111111111111111111", "positions_angstrom": [[9.284, 4.938, 12.307], [5.62, 7.411, 9.634], [6.332, 1.3, 5.325], [2.267, 5.229, 10.015], [5.314, 8.679, 8.532], [4.929, 1.329, 6.178], [3.506, 1.238, 12.3], [7.237, 3.965, 10.479], [1.641, 8.765, 11.17], [9.841, 3.925, 7.052], [5.714, 4.206, 10.174], [8.375, 1.275, 11.243], [10.408, 4.709, 11.117], [1.359, 10.039, 5.571], [8.41, 9.022, 7.519], [3.289, 8.158, 5.752], [5.456, 6.79, 6.548], [7.775, 9.771, 15.729], [3.045, 9.826, 7.764], [9.927, 9.384, 7.09], [4.465, 6.403, 10.204], [8.284, 3.799, 7.513], [1.304, 2.23, 11.414], [9.522, 1.293, 10.057], [10.483, 0.13, 6.216], [9.883, 7.865, 12.766], [7.74, 1.018, 6.099], [6.879, 6.454, 7.242], [4.402, 2.863, 6.258], [0.426, 1.409, 7.087], [0.916, 10.175, 10.929], [3.821, 6.833, 6.531], [3.861, 0.31, 5.488], [3.571, 3.633, 11.153], [2.355, 3.266, 13.561], [8.003, 7.577, 6.914], [0.567, 2.962, 7.478], [3.082, 6.84, 8.009], [0.205, 1.084, 11.181], [7.867, 2.301, 7.086], [8.279, 9.181, 9.111], [9.19, 0.723, 5.345], [6.716, 6.516, 8.862], [3.444, 5.372, 5.904], [4.472, 10.071, 8.538], [1.948, 3.514, 6.904], [7.87, 5.037, 11.52], [4.306, 0.132, 10.037], [2.856, 9.693, 6.134], [0.708, 5.336, 15.33], [7.426, 2.548, 11.254], [1.892, 6.56, 9.038], [6.463, 8.107, 10.82], [4.16, 4.715, 10.007], [8.104, 3.951, 9.105], [0.556, 2.949, 9.096], [3.469, 4.04, 6.854], [1.629, 7.939, 9.79], [7.447, 10.14, 6.881], [0.922, 7.861, 12.283], [2.725, 2.656, 12.122], [3.112, 9.085, 11.708], [0.709, 4.493, 9.758], [9.466, 6.357, 13.072], [3.98, 4.497, 8.359], [5.157, 0.792, 7.712], [0.487, 5.762, 8.675], [7.428, 10.506, 11.123], [4.06, 10.397, 11.615], [7.414, 4.981, 6.818], [7.79, 9.018, 10.648], [8.974, 8.468, 11.594], [8.093, 4.778, 19.355], [6.363, 5.832, 19.577], [8.052, 10.074, 19.488], [1.053, 3.405, 17.917], [9.792, 8.718, 19.924], [8.144, 8.69, 18.092], [9.908, 5.914, 19.544], [1.092, 8.641, 18.203], [8.139, 6.191, 17.844], [9.713, 0.73, 19.529], [2.796, 9.802, 23.497], [8.175, 0.812, 17.516], [2.794, 3.118, 21.971], [2.735, 2.132, 18.185], [6.293, 8.367, 21.977], [9.796, 7.482, 18.24], [4.544, 6.964, 21.491], [6.355, 0.686, 19.436], [9.795, 9.798, 23.502], [8.043, 9.486, 21.684], [2.793, 1.742, 23.444], [9.805, 3.407, 19.79], [6.176, 8.675, 19.762], [4.546, 0.453, 23.068], [2.831, 7.473, 18.292], [9.794, 2.169, 17.994], [2.794, 6.993, 23.446], [1.044, 9.486, 21.681], [1.047, 6.965, 21.49], [9.429, 3.783, 13.396], [1.044, 4.236, 21.678], [6.294, 3.119, 21.971], [8.045, 0.452, 23.07], [2.792, 4.551, 23.498], [8.042, 6.966, 21.49], [6.289, 3.395, 19.833], [4.543, 1.715, 21.487], [8.044, 5.702, 23.07], [1.046, 1.714, 21.486], [9.794, 3.118, 21.971], [2.786, 3.406, 19.845], [6.295, 4.547, 23.5], [10.502, 7.602, 16.104], [4.544, 5.702, 23.072], [8.045, 1.714, 21.487], [6.211, 2.239, 18.112], [1.045, 5.702, 23.069], [9.794, 6.989, 23.444], [0.969, 10.098, 19.533], [4.544, 4.236, 21.683], [2.725, 5.896, 19.577], [9.794, 8.368, 21.975], [2.934, 8.644, 19.92], [4.547, 9.488, 21.68], [9.794, 1.738, 23.44], [4.458, 1.042, 17.951], [2.795, 8.369, 21.974], [6.444, 7.352, 18.082], [1.045, 0.453, 23.067], [2.456, 1.194, 16.153], [4.567, 4.871, 19.398], [4.177, 9.02, 17.737], [6.294, 9.796, 23.505], [1.121, 6.186, 17.558], [9.795, 4.549, 23.498], [2.718, 0.659, 19.625], [4.518, 10.089, 19.464], [4.532, 3.499, 17.9], [1.057, 4.723, 19.418], [6.295, 1.736, 23.438], [8.045, 4.236, 21.681], [6.291, 6.988, 23.446], [6.248, 1.062, 16.238], [10.58, 1.858, 15.95], [5.365, 9.965, 12.434], [1.046, 0.769, 16.263], [9.567, 1.085, 12.398], [0.57, 3.395, 14.494], [7.419, 0.366, 16.406], [4.397, 9.364, 14.505], [6.447, 7.846, 16.16], [4.564, 6.401, 17.963], [10.555, 8.852, 15.297], [8.025, 3.358, 17.874], [4.209, 10.518, 16.07], [6.949, 8.723, 15.277], [0.65, 6.282, 16.199], [9.91, 8.78, 14.118], [0.709, 9.936, 15.777], [0.941, 0.804, 17.834], [5.449, 9.341, 13.624], [6.644, 8.739, 13.949]]}, "run_times": ["melt and quench of 2 cells with the learned potential PET-MAD, 64 runs (164 atoms): 2,029 to 5,369 s each on 4 vCPUs (AMD EPYC, Intel Xeon).", "r²SCAN relaxation, 127 runs (164 atoms): 110 to 740 s each on 16 vCPUs (AMD EPYC, Intel Xeon).", "HSE06 single point, 4 runs (164 atoms): 589 to 679 s each on 16 vCPUs (AMD EPYC)."]}